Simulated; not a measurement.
{"formula": "TlBa2PaO6", "space_group": "C2/m", "property": "Bader charges", "method": {"name": "r²SCAN, with Bader's analysis of the density", "program": "our DFT code", "known_error": "In our tests on over 100 crystals, our DFT code's and VASP's mean charges of an element differed by 0.01 e in the median, and by about 0.3 e at most, in perchlorates, where our DFT code's match a calculation with all the electrons."}, "notes": ["A Bader charge is not an oxidation state: in a salt it's usually smaller, and in an alloy it also counts how the atoms share the space.", "Our own script averages the atoms' charges, and gives any maximum of the density on a bond between two like atoms of a non-metal or metalloid to those atoms.", "The values leave out spin–orbit coupling.", "The remaining notes are on the crystal's structure and ground state.", "Few compounds of Pa have been made, so a missing competing phase is likelier than usual.", "Where empty 5f levels set the gap, that in r²SCAN can be far narrower than a hybrid functional's, and we haven't tested it against measurement.", "With spin–orbit coupling a gap in r²SCAN is usually too narrow, so it needn't be nearer the real one than the gap without."], "structure": {"cell": {"a": 10.681, "b": 6.156, "c": 6.221, "beta": 125.5}, "sites": [["Tl", "2a", 0, 0, 0], ["Ba", "4i", 0.251, 0, 0.7583], ["Pa", "2d", 0, 0.5, 0.5], ["O", "4i", 0.2567, 0, 0.331], ["O", "8j", 0.0407, 0.2554, 0.7845]], "relaxed_in": "r²SCAN", "starting_structure": "a calculated one from the Alexandria database"}, "values": {"mean_charges_e": {"Tl": 1.61, "Ba": 1.6, "Pa": 2.87, "O": -1.28}, "mean_basin_volumes_Å3": {"Tl": 15.4, "Ba": 24.0, "Pa": 15.2, "O": 14.7}}, "ground_state": {"method": "r²SCAN", "program": "our DFT code", "energy_above_hull_meV_per_atom": 0, "magnetic_order": "none"}, "run_times": {"this_property": ["Our DFT code, r²SCAN single point with Bader charges (10 atoms, 6×6×6 k-mesh): 16 s on 4 vCPUs (Intel Xeon)."]}}